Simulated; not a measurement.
{"formula": "KVOCl4", "space_group": "C2", "property": "band gap", "method": {"name": "HSE06, without phonons or spin–orbit coupling, but for the values that name the coupling", "program": "dft", "known_error": "In our tests on 25 oxides of early transition metals to which it gave 2 to 4 eV, HSE06 missed the measured gap, mostly an edge of absorption, by 0.4 eV on average, and was usually too wide."}, "notes": ["Coordinates of k are in the reciprocal axes of the conventional cell."], "caution": "The crystal's structure or ground state is in some doubt; see the notes after the results.", "values": {"band_gap_eV": 2.56, "gap_type": "direct", "valence_top_at": "zone-boundary point k = (1, 0, 0)", "conduction_bottom_at": "zone-boundary point k = (1, 0, 0)", "least_direct_gap_eV": 2.56, "band_gap_with_spin_orbit_eV": 2.55}, "structure": {"cell": {"a": 11.63, "b": 4.142, "c": 6.897, "beta": 108.37}, "sites": [["K", "2a", 0, 0, 0], ["V", "2b", 0, 0.4063, 0.5], ["O", "2b", 0, 0.026, 0.5], ["Cl", "4c", 0.1393, 0.5072, 0.3409], ["Cl", "4c", 0.147, 0.5054, 0.8042]], "relaxed_in": "r²SCAN+rVV10", "starting_structure": "a calculated one from the Alexandria database"}, "ground_state": {"method": "r²SCAN+rVV10", "program": "dft", "energy_above_hull_meV_per_atom": 0, "band_gap_eV": 1.49, "magnetic_order": "none"}, "notes_on_the_results": {"notes": ["The conduction bands are as low at Γ, to within 0.01 eV.", "The gap with spin–orbit coupling is HSE06's, less the 0.01 eV that the coupling takes from the gap in r²SCAN on this structure.", "The remaining notes are on the crystal's structure and ground state.", "The crystal's strongest bonds, judged by their lengths, formed layers before its relaxation, and now form a three-dimensional network."]}, "run_times": {"this_property": ["HSE06 single point with band energies (7 atoms, 108 k-points, bands at 8 k-points): 27 s on 16 vCPUs (Intel Xeon).", "r²SCAN single point, 2 runs (7 atoms): 12 s (72 k-points) and 27 s (240 k-points) on 4 vCPUs (Intel Xeon).", "r²SCAN single point with band energies, 3 runs (7 atoms, 72 k-points): from 13 s (bands at 15 k-points) to 23 s (bands at 106 k-points) on 4 vCPUs (Intel Xeon), summing to 55 s.", "r²SCAN+SOC single point with band energies (7 atoms, 72 k-points, with a search for the band edges over many further k-points): 22 s on 16 vCPUs (Intel Xeon).", "Together these used 19 vCPU-minutes.", "Of these, the runs added for a study of the band edges with spin–orbit coupling (methods run: r²SCAN, r²SCAN+SOC) used 12 vCPU-minutes.", "A calculation may also rest on runs that weren't added for it."]}}